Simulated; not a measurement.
{"formula": "TbH2Br", "space_group": "R-3m", "property": "effective masses", "method": {"name": "r²SCAN+rVV10 without spin–orbit coupling or phonons, as the bare bands' conductivity masses, averaged over each edge's carriers at 300 K", "program": "Our DFT code and BoltzTraP2 26.3.1", "known_error": "We have no test with 4f electrons in the core, and in our tests against HSE06 with spin–orbit coupling, r²SCAN's mean masses were 8% off for the electrons of 12 semiconductors and 13% off for the holes of nine, which were mostly too light."}, "notes": ["A carrier's mass is the harmonic mean over directions.", "The distance to the next band is the least at one k-point, among the states within 0.1 eV of the edge.", "Real 4f levels, which are left out, can lie within the gap, and then take the place of a band edge.", "Values are capped at 50 mₑ. A heavier mass is only rough, and the interpolation's noise can make it far too light.", "Coordinates of k are in the reciprocal axes of the conventional cell.", "The remaining notes are on the crystal's structure and ground state.", "Tb is calculated as trivalent, with its 4f electrons held in the core, so their moment and levels are left out. Its PAW file is pslibrary's, regenerated with an added f projector that was set by agreement with VASP.", "The gap in r²SCAN+rVV10 is typically 20 to 30% too narrow, by our tests."], "structure": {"cell": {"a": 3.755, "c": 30.834}, "sites": [["Tb", "6c", 0, 0, 0.1146], ["H", "6c", 0, 0, 0.1867], ["H", "6c", 0, 0, 0.4544], ["Br", "6c", 0, 0, 0.2816]], "relaxed_in": "r²SCAN+rVV10", "starting_structure": "a calculated one from the Materials Project"}, "values": {"electron_mass_mₑ": 0.79, "electron_masses_by_direction_mₑ": {"in the ab plane": 0.72, "along c": 1.0}, "electron_density_of_states_mass_mₑ": 2.6, "effective_density_of_conduction_states_at_300_K_per_cm3": 1.1e+20, "conduction_bottom_at": "near k = (0.1, 0.1, 0)", "distance_to_the_next_conduction_band_eV": 0.39, "hole_mass_mₑ": 0.27, "hole_masses_by_direction_mₑ": {"in the ab plane": 0.18, "along c": "over 50"}, "hole_density_of_states_mass_mₑ": 0.66, "effective_density_of_valence_states_at_300_K_per_cm3": 1.3e+19, "valence_top_at": "Γ", "distance_to_the_next_valence_band_eV": 1.65}, "ground_state": {"method": "r²SCAN+rVV10", "program": "our DFT code", "energy_above_hull_meV_per_atom": 0, "magnetic_order_without_4f_moments": "none"}, "notes_on_the_results": {"notes": ["Holes, whose edge lies at Γ: 0.18 mₑ in the ab plane and 54 along c, with a harmonic mean of 0.27. Their density-of-states mass, with all bands and valleys, is 0.66 mₑ. At the edge's own wavevector, the next band lies 1.99 eV lower. Among the states within 0.1 eV of the edge, that vertical distance falls to about 1.65 eV."]}, "run_times": {"this_property": ["Our DFT code, r²SCAN+rVV10 single point with band energies, 2 runs (8 atoms, 100 k-points): 5 s (bands at 49 k-points) and 6 s (bands at 1 k-point) on 4 vCPUs (AMD EPYC).", "Our DFT code, r²SCAN+rVV10 single point with band energies, 5 runs (8 atoms, 100 k-points): from 5 s (bands at 217 k-points) to 9 s (bands at 320 k-points) on 16 vCPUs (AMD EPYC), summing to 34 s.", "BoltzTraP2, band interpolation and Boltzmann transport (8 atoms, 5 bands, 736 irreducible k-points): 32 s on 4 vCPUs (Intel Xeon).", "Together these used 12 vCPU-minutes."]}}